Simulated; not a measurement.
{"property": "capture of carriers at a defect's level", "host": "SiGe, ordered as zinc blende (the real alloy is random)", "formula": "SiGe", "space_group": "F-43m", "defect": "P on a site of Ge next to P on a site of Si", "symbol": "P_Ge–P_Si", "level": "(+2/+1)", "series": ["Capture at the levels of P_Ge–P_Si in SiGe, ordered as zinc blende (the real alloy is random)", "Capture at the (+2/+1) level of P_Ge in SiGe, ordered as zinc blende (the real alloy is random), alone and with a neighbouring defect", "Capture at the (+2/+1) level of P_Si in SiGe, ordered as zinc blende (the real alloy is random), alone and with a neighbouring defect"], "method": "Every value is calculated by DFT, and not measured, in our plane-wave PAW DFT code. Each is under its method's name: the screened hybrid HSE06; DD-r²SCAN, which is r²SCAN with a share of 1/ε∞ = 0.081 of unscreened exact exchange; the middle-range hybrid HISS; or plain r²SCAN, whose gap is too narrow. The cell has 216 sites, on r²SCAN's lattice, with a shifted 2×2×2 k-mesh and smooth cutoffs centred on 360 eV (HSE06 and HISS) and 390 eV (DD-r²SCAN and r²SCAN). The defect's runs and the band edges take large frozen cores for Ge. Each charge's start came from a search of many sites, shapes and spins in r²SCAN and HSE06, on an earlier build. HSE06 relaxed those starts. To find two states that a downhill path joins, one charge's structure is then given the other charge and relaxed. Each method relaxed both states at those spins, and followed each along the line through the minima, with closed shells kept unpolarised. Lower electronic states were searched for at both minima's structures, and not at the other points. The points take a looser SCF tolerance than the default, which moved a test's energy by under 0.2 meV. Where the carrier leaves its orbital on the defect, the difference of the two curves is extended as a straight line. Levels have Kumagai and Oba's correction (Phys. Rev. B 89, 195205), and count from that method's own band edges. Cross-sections follow Alkauskas, Yan and Van de Walle (Phys. Rev. B 90, 075202), on each method's anharmonic curves. All take HSE06's electron–phonon coupling with the bands within 26 meV of the edge, uncorrected for the cell's charge, and a point charge's Sommerfeld factor at HSE06's harmonic mean mass. That analysis is by our own code. There is no spin–orbit coupling, dispersion term, vibrational entropy or narrowing of the gap by vibrations.", "lab_check": {"result": "This kind missed most of the marks that were set before it was compared with measurements. Only its levels passed. The figures are HSE06's, mostly for Si, Ge and GaN, and no gate oxide or silicon nitride was checked.", "levels": "Passed in HSE06 and DD-r²SCAN, and missed in the other two. 55 of 57 were found, and missed by 0.13 eV on average (10% of the gap), and by up to 0.67. DD-r²SCAN's missed by 0.13, HISS's by 0.18 and r²SCAN's by 0.28. Differences within a host missed by 0.14 eV, which is 90% of their mean size, though those over 0.2 eV had the right sign in 93% of pairs. The only three in oxides (Ga₂O₃ and ZnO) were all about 0.4 eV too shallow (34 to 71% of their depth). HSE06's gaps of GaN and AlN are 8% too narrow, and the other hybrids' 5 to 16% too wide. Oxides' gaps may be further off.", "relaxation_energies": "Missed. 20 were too large by 0.17 eV on average (53% of the measured mean), as an offset and not a factor, and the other hybrids' were larger still. In GaN about 0.07 eV of that comes from how the measured ones are defined. Changes within a host were good to 28%, and those over 0.1 eV had the right sign in 96% of pairs. Ten phonon energies were 37% too low, largely as they leave out the ions beyond the cell.", "light": "Missed. All 16 energies were too low, by 0.45 eV on average (17%; DD-r²SCAN's missed by 12% and HISS's by 11%) and by up to 1.3 in ZnO, though changes over 0.2 eV within a host all had the right sign. Ten widths in GaN were within 11% on average, but their order was unreliable.", "cross_sections": "Missed badly. 30 of 44 got a value. The 16 that release under three times their relaxation energy were off by a median factor of 10, and by up to 10⁵. The other 14 were off by a median factor of about 6,000, and by up to 10¹⁰ or more, nearly all too low, as were all 7 at attractive centres.", "barriers": "Missed. The cross-sections' own had a value for only 11, which missed by 0.02 eV on average, or as much as their size. Of the 16 classical barriers on the curves, 8 were under 0.1 eV, and the rest were 0.12 to 2.3 eV. So a high barrier or a small cross-section here doesn't show that the real capture is slow."}, "known_error": "A random sample, of 69 levels of 25 defects, was repeated in HSE06 in a cell about twice as large, at one k-point. In gaps over 2 eV the levels moved by 0.3% of the gap on average, the relaxation energies by 1.5% of their mean and the barriers by 5% of theirs. In narrower gaps those were 1.3%, 7% and 27%, the last mostly in a few cases. Cross-sections typically moved under twofold, but at worst by over 10⁵ (in Ge). By the later, fuller set of those repeats, about one in nine distances between the minima, and one in seven Huang–Rhys factors, moved by 10% or more. Searching 26 crossings in all coordinates changed their barriers by about 20% of their mean, and lowered 5 by over 0.1 eV. In a small cell, VASP's HSE06 repeated 172 sums of the two relaxation energies to 0.3% of their mean in the wider gaps, and to 0.5% in the narrower. In one more it ended in another electronic state, and was 55% higher. A barrier that rests on an extended curve is rough. Searching 61 defects again, with three times the random moves, found a lower state at 7 of their 183 stable charges (4%).", "definitions": "Q is the mass-weighted distance along the straight line from the higher charge's minimum (x = 0) to the lower's (x = 1). A charge's relaxation energy is its energy at the other's structure above its own minimum. Its phonon energy is from the cell's curvature along Q about that minimum, and its Huang–Rhys factor counts the phonons in its relaxation. A barrier on the curves is the least classical energy at which the two states meet, with the carrier at its band's edge. Tunnelling or a crossing off the line can make a real activation energy far lower, and a repulsive centre's field adds to it. Marcus's is (released − λ)²/4λ, for the mean relaxation energy λ, where the two are within twofold. A capture is inverted if it releases more than the final charge's relaxation energy. Light's energies are vertical ones, between the level and that band's edge. They're given where they lie in the gap and both charges keep the carrier on the defect, and don't show that it glows. A width is at half height, for a Gaussian. It takes one vibration along the line for all those in the cell, and so is narrower than they would give wherever soft and stiff ones both take part. A cross-section is for direct capture by many phonons alone, into one final structure, and is the coefficient over √(3kT/m), with the density-of-states mass. It leaves out capture through excited or hydrogen-like states, other vibrations, Auger capture and light, so a real one can be far larger. The carrier is taken to be in its band, though many oxides trap holes by themselves. A host's atom between the sites, with an empty site beside it, has sometimes just swung aside by about 1 Å, with its bonds whole. A small v is a vacancy.", "notes_with_values_in_HSE06_unless_they_name_another_method": ["Some of these results are doubtful; see the notes after them."], "band_gap_eV": {"HSE06": 1.09, "DD-r²SCAN": 1.1, "HISS": 1.35, "r²SCAN": 0.77}, "level_above_valence_band_eV": {"HSE06": 0.31, "DD-r²SCAN": 0.2, "HISS": 0.45, "r²SCAN": 0.04}, "distance_between_the_minima_u½Å": {"HSE06": 2.84, "DD-r²SCAN": 2.88, "HISS": 2.96, "r²SCAN": 2.81}, "longest_move_of_an_atom_Å": {"HSE06": 0.2, "DD-r²SCAN": 0.21, "HISS": 0.22, "r²SCAN": 0.21}, "states": [{"charge": 2, "net_spin_μB": 0, "structure_in_HSE06": "One P lies on a 4-fold site of Ge, with 1 P at 2.30 Å and 3 Si at 2.37 Å. One P lies on a 4-fold site of Si, with 1 P at 2.30 Å and 3 Ge at 2.44 Å. Those two atoms are 2.30 Å apart.", "relaxation_energy_eV": {"HSE06": 0.43, "DD-r²SCAN": 0.41, "HISS": 0.55, "r²SCAN": 0.35}, "phonon_energy_meV": {"HSE06": 26, "DD-r²SCAN": 26, "HISS": 29, "r²SCAN": 25}, "Huang_Rhys_factor": {"HSE06": 16.0, "DD-r²SCAN": 16.0, "HISS": 19.0, "r²SCAN": 14.0}}, {"charge": 1, "net_spin_μB": 1, "structure_in_HSE06": "One P lies on a 4-fold site of Ge, with 3 Si at 2.30 Å and 1 P at 2.70 Å. One P lies on a 4-fold site of Si, with 3 Ge at 2.37 Å and 1 P at 2.70 Å. Those two atoms are 2.70 Å apart.", "relaxation_energy_eV": {"HSE06": 0.36, "DD-r²SCAN": 0.38, "HISS": 0.46, "r²SCAN": 0.33}, "phonon_energy_meV": {"HSE06": 19, "DD-r²SCAN": 20, "HISS": 21, "r²SCAN": 19}, "Huang_Rhys_factor": {"HSE06": 18.0, "DD-r²SCAN": 19.0, "HISS": 22.0, "r²SCAN": 17.0}}], "electron_capture": {"reaction": "P_Ge–P_Si(+2) + e⁻ → P_Ge–P_Si(+1)", "centre": "attractive", "energy_released_eV": {"HSE06": 0.79, "DD-r²SCAN": 0.89, "HISS": 0.9, "r²SCAN": 0.73}, "barrier_rests_on_an_extended_curve_in": "HSE06, DD-r²SCAN, HISS and r²SCAN", "barrier_on_the_curves_eV": {"HSE06": "0.2 to 0.4, by where the extension begins", "DD-r²SCAN": "0.3 to 0.5, by where the extension begins", "HISS": "0.2 to 0.3, by where the extension begins", "r²SCAN": "0.2 to 0.4, by where the extension begins"}, "Marcus's_barrier_eV": {"HSE06": 0.1, "DD-r²SCAN": 0.16, "HISS": 0.08, "r²SCAN": 0.11}, "emitted_light_eV": {"HSE06": 0.43, "DD-r²SCAN": 0.51, "HISS": 0.44, "r²SCAN": 0.4}, "its_width_at_0_K_eV": {"HSE06": 0.16, "DD-r²SCAN": 0.17, "HISS": 0.18, "r²SCAN": 0.14}, "no_cross_section": "The curves give none."}, "hole_capture": {"reaction": "P_Ge–P_Si(+1) + h⁺ → P_Ge–P_Si(+2)", "centre": "repulsive", "energy_released_eV": {"HSE06": 0.31, "DD-r²SCAN": 0.2, "HISS": 0.45, "r²SCAN": 0.04}, "barrier_on_the_curves_eV": {"HSE06": 0.01, "DD-r²SCAN": 0.03, "HISS": 0.01, "r²SCAN": 0.08}, "Marcus's_barrier_eV": {"HSE06": 0.01, "DD-r²SCAN": 0.02, "HISS": 0.0, "r²SCAN": 0.06}, "absorbed_light_that_frees_the_carrier_eV": {"HSE06": 0.66, "DD-r²SCAN": 0.59, "HISS": 0.91, "r²SCAN": 0.37}, "doubts_on_the_cross_section": "The coupling along the line is very weak, as it is where symmetry forbids it, so other vibrations, or a band just past the edge, may carry the capture.", "direct_multiphonon_cross_section_at_300_K_cm²": {"HSE06": 8.9e-20, "DD-r²SCAN": 3.1e-20, "HISS": 1.3e-19, "r²SCAN": 3.1e-21}, "its_range_among_the_hybrids_in_decades": 0.6, "in_HSE06": {"coupling_eV_per_u½Å": 0.0002, "coupling_taken_at": "P_Ge–P_Si(+2)", "Sommerfeld_factor_at_300_K": 0.082, "coefficient_at_300_K_cm³_per_s": 1.5e-12, "cross_section_cm²": {"150 K": 4.9e-20, "450 K": 1e-19}, "its_activation_energy_near_300_K_eV": 0.01}}, "agreement_between_methods": {"the_level_lies": {"in the gap's lower half": "HSE06, DD-r²SCAN, HISS and r²SCAN"}, "the_electron's_capture_is": {"inverted": "HSE06, DD-r²SCAN, HISS and r²SCAN"}, "the_hole's_capture_is": {"not inverted": "HSE06, DD-r²SCAN, HISS and r²SCAN"}, "range_of_λ_among_the_hybrids_as_percent_of_its_mean": 25}, "atoms_in_HSE06": {"orbital_that_takes_the_carrier": "By Löwdin's projections at x = 0.5 and one k-point, which can make like atoms differ, it has 29% on P2 (mostly p) and 27% on P1 (mostly p), and 7% on the half of the atoms that is furthest from the defect.", "bonds_and_near_distances_that_change_most_Å_from_+2_to_+1": ["P1–P2 2.305 → 2.701", "Si2–P1 2.371 → 2.299", "Si3–P1 2.371 → 2.299", "Si1–P1 2.371 → 2.300", "Ge2–P2 2.444 → 2.374", "Ge3–P2 2.444 → 2.374"], "columns": "atom | place at x = 0, in Å from the defect's middle | move to x = 1, in Å | moments at x = 0 and 1, in μB", "nearest_atoms": ["P1 | -0.67 0.67 0.67 | -0.12 0.12 0.12 | 0.00 0.27", "P2 | 0.67 -0.67 -0.67 | 0.11 -0.11 -0.11 | 0.00 0.28", "Si1 | -2.04 2.04 -0.69 | -0.03 0.03 0.07 | 0.00 0.03", "Si2 | 0.69 2.04 2.04 | -0.07 0.03 0.03 | 0.00 0.03", "Si3 | -2.04 -0.69 2.04 | -0.03 0.07 0.03 | 0.00 0.03", "Ge1 | 2.09 -2.09 0.71 | 0.03 -0.03 -0.07 | 0.00 0.03", "Ge2 | 2.09 0.71 -2.09 | 0.03 -0.07 -0.03 | 0.00 0.03", "Ge3 | -0.71 -2.09 -2.09 | 0.07 -0.03 -0.03 | 0.00 0.03"]}, "curves_in_HSE06": {"columns": "x | Q in u½Å | the cell's energy in eV above its own minimum, of P_Ge–P_Si(+2) | of P_Ge–P_Si(+1). Brackets mark a point that the curve leaves out, as one charge's electrons are changing their state there or before it, and a dash one that wasn't obtained.", "points": ["-1.35 | -3.82 | 2.678 | –", "-1.09 | -3.09 | 1.466 | –", "-0.80 | -2.26 | 0.657 | –", "-0.50 | -1.42 | 0.217 | (0.761)", "0.00 | 0.00 | 0.000 | 0.356", "0.25 | 0.71 | 0.037 | 0.205", "0.50 | 1.42 | 0.133 | 0.092", "0.75 | 2.13 | 0.270 | 0.023", "1.00 | 2.84 | 0.435 | 0.000", "1.61 | 4.59 | 0.899 | 0.134", "2.31 | 6.57 | 1.436 | 0.580", "3.08 | 8.75 | (2.129) | 1.370", "3.96 | 11.26 | – | 2.507"]}, "host_crystal": {"primitive_cell_Å": ["2.7734 -2.7734 0.0000", "-2.7734 0.0000 -2.7734", "2.7734 2.7734 0.0000"], "supercell_matrix": [[3, 6, 3], [3, 0, 3], [3, 0, -3]], "nearest_image_Å": 16.6, "means_over_directions_in_HSE06": {"optical_permittivity": 12.37, "static_permittivity": 12.4}, "masses_of_one_band_and_valley_in_HSE06": {"electron": {"density_of_states": 0.33, "harmonic_mean": 0.26}, "hole": {"density_of_states": 0.46, "harmonic_mean": 0.16}}}, "notes_on_the_results": {"notes_with_values_in_HSE06_unless_they_name_another_method": ["The search for starts, in HSE06 or r²SCAN, met a state well under its own lowest P_Ge–P_Si(+2), at this charge or another, in which the host had rearranged further or another defect had formed. That state wasn't taken as a start.", "In the search for starts this pair at +2 lay above its separated parts at every Fermi level, so there it isn't bound, and would last only while they can't move."]}, "run_times": ["HSE06 relaxation and search for lower electronic states in our DFT code, 3 runs (216 atoms): 32 to 38 s each on one H100.", "HSE06 in our DFT code: both charges' relaxations, the points of both curves, and the searches for lower electronic states (216 atoms): 326 s on one H100.", "HSE06 relaxation of the perfect supercell, and band edges in the primitive cell, in our DFT code (216 atoms): 20 s on one H200.", "HSE06 electron–phonon couplings with the band edges in our DFT code (216 atoms): 284 s on one H100.", "DD-r²SCAN in our DFT code: both charges' relaxations, the points of both curves, and the searches for lower electronic states (216 atoms): 509 s on one H100.", "DD-r²SCAN relaxation of the perfect supercell, and band edges in the primitive cell, in our DFT code (216 atoms): 28 s on one H200.", "HISS in our DFT code: both charges' relaxations, the points of both curves, and the searches for lower electronic states (216 atoms): 450 s on one H100.", "HISS relaxation of the perfect supercell, and band edges in the primitive cell, in our DFT code (216 atoms): 24 s on one H200.", "r²SCAN in our DFT code: both charges' relaxations, the points of both curves, and the searches for lower electronic states (216 atoms): 3,313 s on 32 vCPUs (Intel Xeon 6975P-C).", "r²SCAN relaxation of the perfect supercell, and band edges in the primitive cell, in our DFT code (216 atoms): 45 s on 32 vCPUs (AMD EPYC)."]}